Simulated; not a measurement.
{"title": "SiH₂ leaving (*Si)₂SiH₂, on Si₀.₅Ge₀.₅(100)-(2×1), with one H on each dimer atom (after 1 H₂), at site 6", "sort": "desorption of a product", "process": "chemical etching, by neutral molecules or atoms in a vacuum, with no ions, light or solvent", "equation": "(*Si)₂SiH₂ → the surface without it + SiH₂(g)", "notation": "A star marks an atom that is bound to the rest of the solid, a dot a dangling bond, and (g) one molecule or atom in the gas.", "surface": "Si₀.₅Ge₀.₅(100)-(2×1), with one H on each dimer atom. The surface had already been through (*GeH)(*Si)₂SiH + H₂(g) → (*Si)₂SiH₂ + *GeH₂. Each earlier step gave the lowest such product that a search found, whatever its barrier.", "series": [{"series": "A surface atom desorbs with its end groups (the atom's end groups: H₂; the atom's bonds to the solid: 2; the earlier steps: 1 × H₂; what leaves with it: H₂)", "what_changes": "the surface and its site", "here": "Si₀.₅Ge₀.₅(100)-(2×1), with one H on each dimer atom; site 6; (*Si)₂SiH₂"}], "method": {"slab": "The slab was cut from the bulk crystal, with 7 atomic layers and an H-capped back. The lowest 2 layers and their H are held. For this record DFT relaxed all but the 32 held atoms of the slab's 82 (Ge₂₈Si₂₈H₂₆), in a periodic cell of 11.07 by 11.07 Å at 90° (1.22 nm²) that is 25 Å high. The cell's sides and the held atoms' places were set beforehand, with our DFT code, another plane-wave PAW code.", "dft": "Plane-wave PAW DFT in VASP 6.6.1, with a cutoff of 500 eV, a 2×2 mesh of k-points shifted from Γ by 0.5 and 0.5 of a step, Gaussian smearing of 0.01 eV and a dipole correction. Each gas is one molecule in a box, at the same cutoff. The PAW datasets are VASP's Ge_GW, H_GW and Si, whose projectors are applied in real space on slabs. Structures were converged on r²SCAN+rVV10's own forces, to 0.03 eV/Å unless a doubt says otherwise, by our optimiser, in which a learned potential only chooses the next point. Each energy is then a single point from a fresh start, with its total moment held at a whole number. Where a closed shell on a slab had orbitals that polarise easily, or a narrow gap, a start with opposed moments was tried too, and a triplet if that won, if the gap was narrow or, in r²SCAN+rVV10, if one atom had filled and empty levels close together. A molecule with a small gap was tried at other total moments. Other methods began from r²SCAN+rVV10's moments, and on a slab kept an open shell's total. The lowest state is given, and that search can miss a lower one. The values in HSE06-D3(BJ), rev-vdW-DF2 and RPBE are such single points on r²SCAN+rVV10's structures, and not those methods' own minima or saddles. RPBE has no dispersion term, so can put a state that dispersion binds, as it does a large adsorbed molecule, far too high. Short launches in RPBE start each run, seed its spins, and print the charges of r²SCAN+rVV10's orbitals, which they then hold still. Their energies and forces, of which VASP can warn, aren't used. HSE06's exact exchange is on VASP's coarser grid (PRECFOCK = Fast), which by an estimate puts about 1% of such cases off by 0.02 to 0.05 eV, or over 10% of a small value.", "search": "Paths were searched with the potential PET-MAD (PET-MAD-S 1.6, learned from r²SCAN without spin), with D3(BJ) added. From 2 choices of reacting atoms it relaxed 80 poses with the bonds half made, tried to climb from 2 of them to saddles, and drove the bonds from 10 other starts, and found 9 paths, repeats included. The choices were of these sorts: directly; with its two neighbours drawn together. 2 of the lowest paths were then tried in DFT. The record gives the lowest, preferring those without side reactions. A lower path, or another reaction altogether, may exist. Beside those counts, a second search from 22 new starts, with another learned potential, offered DFT no further path. The lowest product was also sought by a second search, from new starts.", "clusters": "A value “on a cluster” is the slab's in HSE06-D3(BJ), plus the named method's less HSE06-D3(BJ)'s on H20Ge5Si7, which is cut from each structure around the reacting atoms, with H on its 16 cut bonds. A gas is its own cluster. Those runs are PySCF's, all-electron and scalar-relativistic (X2C), with density fitting and no counterpoise correction. The functionals are in x2c-TZVPPall with added diffuse functions, and the VV10 and rVV10 terms are evaluated on densities that were converged without them. Whatever the cluster leaves out, such as most of a molecule's binding by dispersion, stays the hybrid's. As a test of the cut, the change from r²SCAN+rVV10 to HSE06-D3(BJ) in the reaction energy differs by 0.07 eV between cluster and slab, or 2% of that value. In six steps of deposition, ωB97M-V's values on a cluster lay a mean 0.07 eV (6%) from its values on the whole slab in our DFT code, mostly binding more, and 0.19 eV (25%) for one adsorption.", "zero_point_terms": "They are harmonic, from the vibrations of 13 atoms at and around the reacting bonds, with all the others held. DFT's are from central differences of 0.03 Å, which soften the turning of an X–H, so that a free H₂'s or HF's reads up to about 200i cm⁻¹. "}, "known_errors": ["Against seven measured activation energies of eliminations from silanes, halodisilanes and germanes in the gas, r²SCAN+rVV10 with zero-point terms was off by 0.18 eV on average (8%), and missed our mark on the changes between like reactions (0.28 eV off, or about 100% of their mean size). On those molecules ωB97M-V (7%) and CCSD(T) (5%) met our marks. Taking SiF₂, SiCl₂, GeCl₂ or GeBr₂ out of a whole dimer on a perfect (100) terrace needed about twice the energy that their measured desorption temperatures imply (2.1 eV or 93% more, for an assumed prefactor of 10¹⁴ per second), which missed our mark, so a real face probably loses them by another route. These checks, and any counts of repeated searches, are from calculations in our DFT code, another code. The quickest 26 of 28 steps that were searched afresh in both codes had the same sort of outcome, though in one a search found only a part of the path. Their r²SCAN+rVV10 barriers and other energies differed by a mean 0.018 eV (under 2%), and by at most 0.05 eV but for two reaction energies (0.13 and 0.28 eV), whose searches probably found different products. The other 2 weren't compared.", "In a random 44 steps with a whole barrier, a harder search from another seed moved that by a mean 0.04 eV (3%), and lowered no highest saddle by over 0.05 eV, but in two it found only a barrier 0.3 or 0.5 eV (5 or 48%) higher. Of eight with a partial or stray path, it lowered one by 1.05 eV (75% of those barriers' mean). Of 11 with no barrier, it gave a saddle in one. ", "Energies are electronic ones, extrapolated to no smearing, with no zero-point, thermal or entropy terms and no spin–orbit coupling. They hold for this slab and coverage, and the slab's size wasn't varied for this case.", "A surface that earlier steps prepared may not be in its lowest form. "], "doubts": ["The alloy is one random arrangement, with each layer half Ge and every dimer Si–Ge, whereas Ge gathers at a real face."], "reacting_bonds": {"mechanism_searched": "The reacting Si atom and its H₂ are drawn away from every atom that holds them.", "site_and_mechanism": "directly", "bonds_to_break": ["Si55–Si47", "Si55–Si48"]}, "outcome": "No saddle was found. The atoms were dragged into the product's bonding, and fell out of it when they were let go. So as far as it was followed, the step needs only the rise to the products apart. The rest of the way to the gas wasn't calculated.", "values": [{"quantity": "rise with no saddle", "definition": "The energy of the products apart less that of the surface before the step. r²SCAN+rVV10 found no saddle on the way. The other methods didn't test for one.", "eV": {"r²SCAN+rVV10": 4.93, "HSE06-D3(BJ)": 5.02, "rev-vdW-DF2": 4.37, "RPBE": 3.82, "ωB97M-V on a cluster": 4.85}, "agreement": "The slab's 3 methods with dispersion span 0.65 eV, or 13% of r²SCAN+rVV10's value.", "zero_point_term_to_add_eV": {"r²SCAN+rVV10": -0.19}}, {"quantity": "reaction energy", "definition": "The energy of the products apart less that of the surface before the step. It's negative where the step releases energy. The surface after is the lowest of 2 relaxed forms.", "eV": {"r²SCAN+rVV10": 4.93, "HSE06-D3(BJ)": 5.02, "rev-vdW-DF2": 4.37, "RPBE": 3.82, "ωB97M-V on a cluster": 4.85}, "agreement": "The slab's 3 methods with dispersion agree on the sign, and span 0.65 eV, or 13% of r²SCAN+rVV10's value. RPBE, without dispersion, has the same sign as r²SCAN+rVV10.", "zero_point_term_to_add_eV": {"r²SCAN+rVV10": -0.19}}], "notes": ["A separate search over sites and conformers found no product of this equation alone that lies more than 0.05 eV below this path's."], "states": {"about": "All of these are r²SCAN+rVV10's, unless a key names another method. An atom's number is its place in the cell, and a bonded neighbour is any atom within about 1.3 times the sum of the covalent radii, which at a saddle can be a mere contact. Energies count from the surface before the step, with any arriving gas far away. Stiff vibrations are the harmonic ones above 1300 cm⁻¹, of the atoms around the reacting bonds alone. A slab's gap and edges are those of the whole thin slab at its k-points, surface states and underside included, so they aren't the material's own. Those points omit Γ, so they can overstate even the slab's gap, and serve only to compare states. Where a molecule has no bound empty level, its LUMO is a state of its box. The dipole is the whole cell's, and is positive where its positive end is on top. Bader's charges are left out where their basins were doubtful, and on a slab with covalent bonds between like atoms, where their signs can mislead. Hirshfeld's are on another scale, and are usually several times smaller. ", "in_order": [{"state": "the surface before the step", "is": "a minimum", "energy_eV": 0.0, "lengths_Å": {"Si55–Si47": 2.35, "Si55–Si48": 2.35}, "stiff_vibrations_per_cm": [2082, 2087, 2154, 2190], "bonded_neighbours_Å": {"Si47": "Si55 2.35, Ge38 2.38, Ge39 2.40, Ge50 2.41", "Si48": "Si55 2.35, Si35 2.36, Si40 2.39, Ge56 2.41", "Si55": "H81 1.49, H79 1.49, Si47 2.35, Si48 2.35"}, "hirshfeld_charges_e": {"Si47": 0.01, "Si48": 0.01, "Si55": 0.12}, "gap_eV": {"r²SCAN+rVV10": 1.76, "HSE06-D3(BJ)": 2.15}, "band_edges_from_the_vacuum_eV": {"r²SCAN+rVV10": {"highest_filled": -5.07, "lowest_empty": -3.31}, "HSE06-D3(BJ)": {"highest_filled": -5.28, "lowest_empty": -3.13}}, "dipole_e_Å": 0.01}, {"state": "the path's start", "is": "a minimum", "energy_eV": 0.0, "lengths_Å": {"Si55–Si47": 2.35, "Si55–Si48": 2.35}}, {"state": "the path's end", "is": "no minimum, but the point to which the atoms were dragged", "energy_eV": 4.53, "lengths_Å": {"Si55–Si47": 4.17, "Si55–Si48": 3.81}}, {"state": "the surface after the step", "is": "a minimum", "stiff_vibrations_per_cm": [2067, 2071], "bonded_neighbours_Å": {"Si47": "Ge38 2.38, Ge39 2.41, Ge50 2.52", "Si48": "Si35 2.36, Si40 2.40, Ge56 2.51"}, "hirshfeld_charges_e": {"Si47": 0.02, "Si48": 0.02}, "gap_eV": {"r²SCAN+rVV10": 0.79, "HSE06-D3(BJ)": 1.12}, "band_edges_from_the_vacuum_eV": {"r²SCAN+rVV10": {"highest_filled": -5.16, "lowest_empty": -4.37}, "HSE06-D3(BJ)": {"highest_filled": -5.35, "lowest_empty": -4.22}}, "dipole_e_Å": -0.03}, {"state": "the leaving gas", "is": "a molecule of SiH₂", "stiff_vibrations_per_cm": [2038, 2040], "bonded_neighbours_Å": {"Si55": "H81 1.52, H79 1.52"}, "hirshfeld_charges_e": {"Si55": 0.22}, "homo_lumo_gap_eV": {"r²SCAN+rVV10": 2.24, "HSE06-D3(BJ)": 3.01}}]}, "structures": {"about": "Positions in Å of the reacting groups and the atoms that hold them, with the vacuum along +z. The minima and saddles are r²SCAN+rVV10's. The slab is periodic in its plane, so two bonded atoms may be printed a cell apart.", "the path's start": "Si35 13.79 11.01 12.44; Ge38 11.09 8.37 12.44; Ge39 8.31 11.05 12.61; Si40 11.11 13.86 12.55; Si47 9.73 9.65 13.93; Si48 12.49 12.39 13.84; Ge50 8.79 7.79 15.14; Si55 10.99 11.17 15.19; Ge56 14.32 13.25 15.16; H79 10.04 12.15 15.79; H81 11.72 10.52 16.31", "the surface after the step": "Si35 13.76 10.99 12.40; Ge38 11.11 8.40 12.40; Ge39 8.35 11.09 12.64; Si40 11.07 13.81 12.59; Si47 10.03 9.90 13.89; Si48 12.25 12.11 13.83; Ge50 8.94 7.97 15.11; Ge56 14.14 13.10 15.14"}, "run_times": ["search for the lowest product with the learned potential PET-MAD and D3(BJ), 2 runs (82 atoms): 76 to 160 s each on 16 vCPUs (AMD EPYC, Intel Xeon).", "relaxations with the learned potential PET-MAD and D3(BJ) (82 atoms): 133 s on 8 vCPUs (AMD EPYC).", "search for the step's paths with the learned potential PET-MAD and D3(BJ) (82 atoms): 359 s on 16 vCPUs (AMD EPYC).", "starts for a second search with the learned potential PET-MAD and D3(BJ) (82 atoms): 151 s on 8 vCPUs (AMD EPYC).", "searches for saddles and their ends with a learned potential, and not DFT (82 atoms): 10 s on one shared H100.", "first guesses at the step's saddles with the learned potential PET-MAD and D3(BJ) (82 atoms): 191 s on 16 vCPUs (AMD EPYC).", "relaxations with a learned potential, and not DFT (79 atoms): 2 s on one shared H100.", "checks of the proposed structures with the learned potential PET-MAD and D3(BJ) (82 atoms): 21 s on 8 vCPUs (AMD EPYC).", "single points of a molecule or a capped cluster in HSE06-D3(BJ), ωB97M-V, r²SCAN+rVV10, in a triple-zeta basis, in PySCF, 2 runs (29 to 32 atoms): 342 to 575 s each on 16 vCPUs (AMD EPYC, Intel Xeon).", "single points of a molecule or a capped cluster in HSE06-D3(BJ), ωB97M-V, r²SCAN+rVV10, in a triple-zeta basis, in PySCF (3 atoms): 8 s on 8 vCPUs (AMD EPYC)."]}